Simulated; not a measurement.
{"formula": "Mg2Pb", "space_group": "Fm-3m", "property": "relaxed structure and ground state", "method": {"name": "rev-vdW-DF2", "program": "VASP 6.6.1", "in_general": "The crystal is relaxed with density functional theory in VASP, a plane-wave PAW code, using rev-vdW-DF2, a nonlocal van der Waals functional, with spin. DFT starts from a learned potential's guess (PET-MAD or PET-OMat) where that lies near the starting structure, and from the starting structure too where the guess goes far. A few collinear magnetic orders are tried wherever a moment survives, and the relaxation keeps the starting symmetry unless such an order lowers it. All this is at 0 K, for perfectly ordered crystals, without zero-point energy, spin–orbit coupling or a Hubbard U. VASP gives the energies, forces and stresses, and our own optimiser moves the atoms and the cell, with the stress corrected for the finite cutoff."}, "values": {"volume_Å3_per_atom": 27.12, "density_g_per_cm3": 5.22, "formation_energy_eV_per_atom": -0.088, "band_gap_eV": 0.0, "magnetic_order": "none"}, "structure": {"cell": {"a": 6.878}, "sites": [["Mg", "8c", 0.25, 0.25, 0.25], ["Pb", "4a", 0, 0, 0]], "relaxed_in": "rev-vdW-DF2", "starting_structure": "a measured one from the Crystallography Open Database", "before_relaxation": {"space_group": "Fm-3m", "cell": {"a": 6.815}, "sites": [["Mg", "8c", 0.25, 0.25, 0.25], ["Pb", "4a", 0, 0, 0]]}}, "measured": ["Measured at an unlisted temperature: a = 6.815 Å (Fässler and Kronseder, Zeitschrift für Kristallographie - New Crystal Structures 214, 438, 1999; COD 8101623). The relaxed volume is 2.8% larger."], "notes_on_the_results": {"notes": ["Relaxed Mg₂Pb: space group Fm-3m, 3 atoms in the primitive cell, 27.12 Å³ per atom, 5.22 g/cm³", "Neighbours: Mg has 4 Pb at 2.98 Å and 6 Mg at 3.44 Å. Pb has 8 Mg at 2.98 Å [cube].", "Formation energy: −0.088 eV per atom, from hcp Mg (space group P6_3/mmc) and fcc Pb (space group Fm-3m).", "Magnetism: no moments survive from a start with parallel spins.", "Band gap (rev-vdW-DF2): none, as the valence and conduction bands overlap, by at least 0.16 eV. The density of states at the Fermi level, averaged over about 0.1 eV, is 0.08 per eV per atom."]}, "run_times": {"this_calculation": ["VASP, rev-vdW-DF2 single point (3 atoms, 4×4×4 k-mesh, spin-polarised, light settings): 17 s on 16 vCPUs (Intel Xeon).", "The learned potential PET-OMat, finite-difference Hessian to precondition DFT's relaxation, 2 runs (3 atoms): 7 to 8 s each on 4 vCPUs (AMD EPYC).", "VASP, rev-vdW-DF2 relaxation, 2 runs (3 atoms, 3 steps): 49 s (6×6×6 k-mesh) and 57 s (11×11×11 k-mesh) on 16 vCPUs.", "VASP, rev-vdW-DF2 single point with band energies (3 atoms, 8×8×8 k-mesh, bands at 259 k-points): 53 s on 16 vCPUs (AMD EPYC).", "Together these used 48 vCPU-minutes."]}}